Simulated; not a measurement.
{"formula": "Mg2VO2(BO3)", "space_group": "Pbam", "property": "electronic permittivity and Born charges", "method": {"name": "HSE06 perturbation theory, with the ions held, on the structure from r²SCAN+U (U = 1 eV on V), in its magnetic order", "program": "dft", "known_error": "In our tests of HSE06 on 15 magnetic insulators, beside four in which it gave no value or didn't finish, the electronic permittivity was typically 6% from the measured one, and no crystal's mean error was much over 10%, except in two compounds of Eu, whose values were 20 and 51% too high."}, "notes": ["The indices and the reflectance, at normal incidence, hold well below the gap and above the vibrations, and the polarisability is by Clausius and Mossotti's relation. A single permittivity is a mean over directions, and the single index and the reflectance follow from the mean electronic permittivity. The principal indices are listed lowest first, and the birefringence is their spread.", "Tensors have x along a and y in the plane of a and b, and a Born tensor is that of the atom at its site's listed position, with a row for each direction of the field. An element's sites are numbered in the structure's order.", "The structure's stability wasn't tested in HSE06.", "The remaining notes are on the crystal's structure and ground state.", "In our tests on oxides, the gap in r²SCAN with a U missed measured ones by 0.5 eV on average, and was about as often too wide as too narrow.", "r²SCAN+U can choose the wrong magnetic order, or give one to a crystal that really has none."], "caution": "Some of these results are doubtful; see the notes after them.", "structure": {"cell": {"a": 9.271, "b": 12.313, "c": 2.992}, "sites": [["Mg", "2a", 0, 0, 0], ["Mg", "2d", 0, 0.5, 0.5], ["Mg", "4g", 0.0022, 0.2814, 0], ["V", "4h", 0.2397, 0.1154, 0.5], ["B", "4h", 0.2253, 0.8606, 0.5], ["O", "4g", 0.1081, 0.1424, 0], ["O", "4g", 0.117, 0.5772, 0], ["O", "4h", 0.1263, 0.3581, 0.5], ["O", "4h", 0.1487, 0.9573, 0.5], ["O", "4h", 0.1486, 0.7638, 0.5]], "relaxed_in": "r²SCAN+U (U = 1 eV on V)", "starting_structure": "a guess, made by putting other elements into another crystal's structure, and relaxing or resizing it with learned potentials"}, "values": {"electronic_permittivity": 3.35, "refractive_index": 1.83, "principal_refractive_indices": [1.794, 1.795, 1.902], "birefringence": 0.108, "reflectance_below_the_gap": 0.086, "electronic_polarisability_Å3_per_formula_unit": 8.96, "electronic_permittivity_tensor": [[3.22, 0, 0], [0, 3.22, 0], [0, 0, 3.62]], "born_charges_e": [{"site": "Mg1", "mean": 2.11, "tensor": [[2.49, 0.36, 0], [-0.05, 1.83, 0], [0, 0, 2.02]]}, {"site": "Mg2", "mean": 2.21, "tensor": [[2.4, 0.18, 0], [0.16, 2.18, 0], [0, 0, 2.06]]}, {"site": "Mg3", "mean": 2.15, "tensor": [[2.43, -0.22, 0], [-0.03, 2.0, 0], [0, 0, 2.01]]}, {"site": "V", "mean": 3.24, "tensor": [[2.52, -0.03, 0], [0.13, 2.74, 0], [0, 0, 4.47]]}, {"site": "B", "mean": 2.16, "tensor": [[2.5, 0.01, 0], [-0.11, 3.1, 0], [0, 0, 0.88]]}, {"site": "O1", "mean": -2.11, "tensor": [[-1.99, 0.26, 0], [0.23, -1.48, 0], [0, 0, -2.87]]}, {"site": "O2", "mean": -2.14, "tensor": [[-2.09, -0.33, 0], [-0.29, -1.5, 0], [0, 0, -2.81]]}, {"site": "O3", "mean": -1.8, "tensor": [[-2.48, 0.01, 0], [-0.05, -1.61, 0], [0, 0, -1.32]]}, {"site": "O4", "mean": -1.83, "tensor": [[-1.65, 0.19, 0], [0.4, -2.64, 0], [0, 0, -1.21]]}, {"site": "O5", "mean": -1.83, "tensor": [[-1.69, -0.23, 0], [-0.26, -2.61, 0], [0, 0, -1.2]]}]}, "ground_state": {"method": "r²SCAN+U", "program": "dft", "energy_above_hull_meV_per_atom": 0, "magnetic_order": "antiferromagnetic", "kind_of_order_is_decided_in_this_method": false}, "notes_on_the_results": {"notes": ["Where the gap without exact exchange is narrow or closed, as it is here, HSE06's electronic permittivity can be far off.", "The remaining notes are on the crystal's structure and ground state.", "The magnetic order is undecided, since the lowest states are too close to rank with confidence.", "The gap depends on the order: in r²SCAN+U and on the same k-points, another state, with a net moment of 1.0 μB per formula unit, has a gap that is 0.10 eV narrower."]}, "run_times": {"this_property": ["HSE06 single point (36 atoms, 24 k-points, spin-polarised): 10 min on 16 vCPUs (AMD EPYC).", "HSE06 DFPT permittivity and Born charges with their ground state (36 atoms, 24 k-points, further k-points of its own for the field's response, spin-polarised): 13 min on 32 vCPUs (Intel Xeon).", "Together these used 9.7 vCPU-hours."]}}